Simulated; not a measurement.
{"formula": "BaSO4", "space_group": "Pnma", "property": "the elastic constants, and the bulk, shear and Young's moduli", "method": {"name": "small strains, starting from the crystal as relaxed in optB86b-vdW", "program": "VASP 6.6.1", "run_in": "optB86b-vdW", "as_run": ["VASP strained the relaxed crystal, in optB86b-vdW."], "in_general": "The cell is strained slightly along each independent direction, its atoms are relaxed, and the elastic constants are read from the stresses, in the ground state's own method and magnetic order. The moduli are Hill's means for a dense polycrystal at 0 K. They say how a perfect crystal gives at first, and nothing of when it yields or breaks. Our DFT code, VASP or ABINIT gives the forces and stresses, and our own scripts fit the constants to them. Outside our DFT code they also relax the atoms, and they correct VASP's stress for its cutoff."}, "notes": ["VASP strained the relaxed crystal, in optB86b-vdW."], "caution": "Some of these results are doubtful; see the notes after them.", "structure": {"cell": {"a": 8.873, "b": 5.437, "c": 7.154}, "sites": [["Ba", "4c", 0.1838, 0.25, 0.1584], ["S", "4c", 0.0649, 0.25, 0.6903], ["O", "4c", 0.1901, 0.25, 0.5509], ["O", "4c", 0.4141, 0.25, 0.8982], ["O", "8d", 0.081, 0.0266, 0.8131]], "relaxed_in": "optB86b-vdW", "starting_structure": "a measured one from the Crystallography Open Database"}, "values": {"bulk_modulus_in_GPa": 59, "shear_modulus_in_GPa": 21, "Young's_modulus_in_GPa": 56}, "notes_on_the_results": {"notes": ["Elastic constants in GPa (atoms relaxed under strains of about 1%, x along a and y in the plane of a and b): C₁₁ = 97.9, C₁₂ = 53.9, C₁₃ = 34.9, C₂₂ = 86.2, C₂₃ = 31.6, C₃₃ = 111, C₄₄ = 7.3, C₅₅ = 30.1, C₆₆ = 26.4.", "A polycrystal, by Hill's mean: bulk modulus 59.4 GPa, shear modulus 20.9 GPa, Young's modulus 56.2 GPa, Poisson's ratio 0.34. The crystal is so anisotropic that the mean is only a rough guide, since Reuss's and Voigt's bounds put the shear modulus between 17.4 and 24.4 GPa."]}, "run_times": {"this_calculation": ["The learned potential PET-OMat, finite-difference Hessian to precondition DFT's relaxation, 7 runs (24 atoms): 12 to 16 s each on 4 vCPUs (Intel Xeon), summing to 95 s.", "VASP, optB86b-vdW relaxation in a fixed cell for the elastic constants, 7 runs (24 atoms, 48 k-points): from 3.3 min (2 steps) to 10 min (5 steps) on 32 vCPUs (AMD EPYC), summing to 46 min.", "Together these used 25 vCPU-hours."]}}